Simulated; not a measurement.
{"formula": "MgHfTi", "space_group": "P4/nmm", "property": "plasma frequency and Fermi velocity", "method": {"name": "r²SCAN", "program": "The DFT code and BoltzTraP2 26.3.1", "known_error": "In our tests on 28 metals, its plasma frequencies missed the measured ones by 13% in the median and were mostly too high, most of all in the magnets Fe and FeSn, at 1.7 and 2.6 times the measured."}, "notes": ["BoltzTraP2 interpolated the bands from 612 irreducible k-points. The sums over the Fermi surface are at 300 K, without spin–orbit coupling. The plasma frequency is Drude's, unscreened. All electrons are taken to have one mean free path λ, which isn't calculated. Correlations that make electrons heavier are left out.", "These are the figures of the magnetic order that is given, and can change much with that order."], "caution": "The crystal's structure or ground state is in some doubt; see the notes after the results.", "structure": {"origin_choice": 2, "cell": {"a": 3.012, "c": 13.689}, "sites": [["Mg", "2c", 0.25, 0.25, 0.0904], ["Hf", "2c", 0.25, 0.25, 0.7257], ["Ti", "2c", 0.25, 0.25, 0.4242]], "relaxed_in": "r²SCAN", "starting_structure": "a calculated one from the Alexandria database"}, "values": {"plasma_frequency_eV": 2.83, "rms_fermi_velocity_1e5_m_per_s": 3.16, "resistivity_times_mean_free_path_1e-16_ohm_m2": 21.8, "lowest_plasma_frequency_eV": 1.65, "highest_plasma_frequency_eV": 3.26, "resistivity_times_mean_free_path_along_best_axis_1e-16_ohm_m2": 16.1, "resistivity_times_mean_free_path_along_worst_axis_1e-16_ohm_m2": 75.1}, "ground_state": {"method": "r²SCAN", "program": "dft", "energy_above_hull_meV_per_atom": 55, "magnetic_order": "antiferromagnetic", "kind_of_order_is_decided_in_this_method": false}, "notes_on_the_results": {"notes": ["The plasma frequency is 3.26 eV in the ab plane and 1.65 along c, with a root mean square of 2.83. On their own k-mesh, these sums have 0.63 states per eV and atom at the Fermi level.", "The resistivity times λ is 16.1 × 10⁻¹⁶ Ω m² in the ab plane and 75.1 along c, with a harmonic mean of 21.8.", "The remaining notes are on the crystal's structure and ground state.", "The crystal's relaxation began in space group Cmme with 6 atoms in the primitive cell, and ended within 0.03 Å of the higher symmetry of space group P4/nmm.", "The magnetic order is undecided, since the lowest states are too close to rank with confidence. DFT often gives a metal weak moments that the real one lacks, so this one's may not be real."]}, "run_times": {"this_property": ["r²SCAN single point with band energies, 7 runs (12 atoms, 392 k-points, spin-polarised): from 40 s (bands at 49 k-points) to 83 s (bands at 612 k-points) on 16 vCPUs (AMD EPYC), summing to 7.6 min.", "BoltzTraP2, band interpolation and Boltzmann transport, 4 runs (12 atoms, 20 bands): from 6 s (49 irreducible k-points) to 11 s (612 irreducible k-points) on 4 vCPUs (AMD EPYC), summing to 31 s.", "Together these used 2.1 vCPU-hours."]}}